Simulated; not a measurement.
{"step": "CH3CH2CH2* → CH3CHCH2* + H*", "face": "IrAl(110)", "about": "Part of a network of reactions for the thermal atomic layer deposition of IrAl on itself. The slab was cut from the crystal at rev-vdW-DF2's lattice (a = 3.006 Å), and is 6.5 Å thick, with its lowest 50% of atoms held and Al and Ir outermost. In rev-vdW-DF2 it had the lowest surface energy, by only 1 to 3%, of 8 endings of 5 low-index faces that aren't polar, each in its smallest cell, at chemical potentials midway between those of the film's equilibria with its two neighbouring solids. In rev-vdW-DF2's tests of this slab with Cl, CO and an adatom, a finer k-mesh than the energies' moved an energy of adsorption by up to 0.04 eV (2.2%), a wider cell (where the site was the same) by 0.02 eV (1.0%), and more held layers by 0.08 eV (4.1%), where the percentages are of those energies' mean size.", "method": "Plane-wave PAW DFT in our DFT code. rev-vdW-DF2 made the structures and vibrations, from starts that learned potentials proposed, and r²SCAN+rVV10, optB88-vdW and RPBE are single points on those structures. optB88-vdW is close kin to rev-vdW-DF2, so their agreement shows little, and RPBE has no dispersion, so it binds large fragments too weakly. A star marks what is adsorbed. Each fragment is alone in its cell on a clean face, where a film that grows is crowded and rough. Energies are electronic, with no zero-point energy unless they say so. The slab is Al32Ir32, with its lowest 32 atoms held, in a cell of 1.02 nm² by 25 Å, with a dipole correction. Its k-mesh is 2×2 shifted for structures and 3×3 for energies, which are extrapolated from a Gaussian smearing of 0.2 eV. Each energy had a search for lower electronic states. rev-vdW-DF2's also tested for a magnet, and the other methods have spin only where it found one. Wavenumbers are with the slab held still, so by the reduced mass the stretch of a bond to one of its atoms is too low, by up to about half where that atom is much the lighter. Reactants and products are each at their lowest found, and apart, from runs that aren't among those timed here. Atoms count as bonded within 1.22 times the sum of their covalent radii plus 0.1 Å, and hollows of different stacking aren't told apart.", "search": "The learned potential PET-MAD began 18 scans and 40 guesses with the bonds half made, and refined the lowest, which it also tried at 24 other places. Another learned potential climbed from 32 copies of the lowest tops. DFT tried 4 of the lowest paths, and a lower one may exist. Moves between sites and conformers are taken to be faster than the step. One calculator jumped between all these structures, which is the likely cause of any warning on its trajectory's energy.", "known_errors": ["Against 15 barriers of small molecules on Ru, Rh, Ir and NiAl, derived from measurements (three are those of functionals that match molecular beams, one of them RPBE), the mean absolute error was 0.41 eV (46% of the mean size) in rev-vdW-DF2, 0.50 (55%) in r²SCAN+rVV10, 0.35 (39%) in optB88-vdW and 0.16 (18%) in RPBE. On average rev-vdW-DF2 put the 7 from the gas 0.56 eV (77%) too low, the 5 splittings on the surface 0.29 eV (31%) too low and the 3 recombinations 0.28 eV (22%) too high. In rev-vdW-DF2, 29 differences between them of over 0.2 eV (0.87 on average) were 58% off, and 86% had the right sign. So rev-vdW-DF2 missed our pass mark (0.2 eV and 25%, with differences under 50% off and 85% right in sign). RPBE met it. Trends between faces are barely tested. No measured case had a halogen, a precursor or a large ligand, or was on Mo or a silicide.", "A random 162 steps were searched again on PET-MAD alone, about three times as hard and from another seed. In rev-vdW-DF2 its top was over 0.1 eV lower (about 14% of a typical barrier) in 24, and that much higher in 11. Only 10 of the lower ones were converged saddles that lead to the products, and those were at most 0.5 eV lower.", "As a test of the program alone, VASP made r²SCAN+rVV10 single points on the same structures for 1099 steps of smaller fragments without spin. Its barriers differed from our DFT code's by a mean 0.004 eV (0.6% of their mean size), and by at most 0.03."], "outcome": "The top is a saddle that was converged on DFT's forces, with a negative curvature along its mode. DFT relaxations from its two sides gave the structures before and after it. Those could stop at 0.05 eV/Å, so either may be a shelf and no true minimum.", "top_above_the_reactants_eV": {"rev-vdW-DF2": 0.56, "r²SCAN+rVV10": 0.52, "optB88-vdW": 0.66, "RPBE": 0.62, "range": "0.14 eV, 24% of their mean size (0.14 eV without RPBE)"}, "reaction_energy_eV": {"rev-vdW-DF2": -0.6, "r²SCAN+rVV10": -0.74, "optB88-vdW": -0.5, "RPBE": -0.49, "range": "0.25 eV, 43% of their mean size (0.24 eV without RPBE)", "signs": "agree"}, "rates": {"about": "By transition-state theory, at kT/h over the highest in free energy of the top and the two sides, with no tunnelling, diffusion or count of equivalent paths. Where two fragments meet, a constant is per site, and is to be multiplied by both coverages. The adsorbate's atoms vibrate harmonically on a rigid slab, with imaginary modes and those under 50 cm⁻¹ raised to that, which understates the entropy of what is loosely bound.", "°C": [200, 300, 400], "forward": {"rev-vdW-DF2_zero_point_change_to_the_top_eV": -0.11, "rev-vdW-DF2_prefactor_over_the_top_at_300_°C_per_s": "3.1e+12", "log10_rate_constant_per_s": {"rev-vdW-DF2": [7.7, 8.6, 9.2], "r²SCAN+rVV10": [8.1, 8.9, 9.5], "optB88-vdW": [6.5, 7.6, 8.4], "RPBE": [7.0, 8.0, 8.8], "range": [1.6, 1.3, 1.1], "range_without_RPBE": [1.6, 1.3, 1.1]}}, "backward": {"rev-vdW-DF2_zero_point_change_to_the_top_eV": -0.01, "rev-vdW-DF2_prefactor_over_the_top_at_300_°C_per_s": "1.8e+12", "log10_rate_constant_per_s": {"rev-vdW-DF2": [0.1, 2.3, 3.7], "r²SCAN+rVV10": [-1.0, 1.3, 3.0], "optB88-vdW": [0.0, 2.1, 3.6], "RPBE": [0.6, 2.7, 4.1], "range": [1.6, 1.4, 1.1], "range_without_RPBE": [1.1, 1.0, 0.7]}}}, "in_rev-vdW-DF2": {"apart": {"CH3CH2CH2*": "C to 1 Ir", "CH3CHCH2*": "C to 1 Ir (×2)", "H*": "H to 1 Ir"}, "along_the_path": {"before": {"eV_against_the_top_on_the_structures_mesh": -0.57, "parting_C4–H5_Å": 1.11, "bonded": "C to 1 Ir"}, "top": {"eV_against_the_top_on_the_structures_mesh": 0.0, "parting_C4–H5_Å": 1.58, "bonded": "C to 1 Ir (×2); H to 1 Ir"}, "after": {"eV_against_the_top_on_the_structures_mesh": -0.44, "parting_C4–H5_Å": 2.36, "bonded": "C to 1 Ir; C to 1 Al and 1 Ir; H to 1 Ir"}}, "at_the_top": {"bonds_to_the_slab_Å": {"C1–Ir(s)": [2.17], "C4–Ir(s)": [2.43], "H5–Ir(s)": [1.63]}, "own_bonds_Å": {"C1–C4": 1.51, "C4–C7": 1.53}, "bader_charge_e": -0.17, "bader_charges_e": {"C1": -0.13, "C4": -0.06, "C7": 0.03}, "work_function_eV": {"clean": 5.22, "with_it": 4.55}, "d_band_centre_of_the_bonded_atoms_when_clean_eV": -1.69, "largest_move_of_a_slab_atom_Å": 0.17, "wavenumbers_cm-1": "737i 66 103 139 250 277 301 383 508 551 678 854 955 964 992 1051 1094 1181 1304 1352 1402 1433 1436 2086 2922 2929 2954 2979 2988 3014", "structure_Å": "C1 0.00 0.00 1.99; H2 -0.95 -0.12 2.54; H3 0.71 -0.73 2.41; C4 0.53 1.40 2.17; H5 1.87 1.53 1.34; H6 -0.27 2.15 2.20; C7 1.45 1.63 3.37; H8 2.31 0.94 3.37; H9 0.87 1.44 4.29; H10 1.82 2.66 3.40; Ir(s) -0.44 -0.41 -0.10; Ir(s) 1.23 1.96 -0.09"}}, "run_times": ["a search for a fragment's poses with the learned potential PET-MAD (74 atoms): 309 s on 16 vCPUs (Intel Xeon).", "a search for a step's saddles with the learned potential PET-MAD (74 atoms): 502 s on 16 vCPUs (Intel Xeon).", "rev-vdW-DF2 search for a saddle and its ends in our DFT code, with the learned potential PET-MAD choosing the steps, 2 runs (74 atoms): 390 to 500 s each on 16 vCPUs (AMD EPYC, Intel Xeon).", "rev-vdW-DF2 relaxation of a slab in our DFT code (64 atoms): 18 s on 16 vCPUs (AMD EPYC).", "rev-vdW-DF2 single point on a slab in our DFT code, with a search for lower electronic states, 3 runs (64 to 74 atoms): 13 to 761 s each on 16 vCPUs (AMD EPYC, Intel Xeon).", "r²SCAN+rVV10 single point on a slab in our DFT code, with a search for lower electronic states, 2 runs (64 to 74 atoms): 79 to 140 s each on 16 vCPUs (AMD EPYC, Intel Xeon).", "optB88-vdW single point on a slab in our DFT code, with a search for lower electronic states, 2 runs (64 to 74 atoms): 30 to 62 s each on 16 vCPUs (AMD EPYC).", "RPBE single point on a slab in our DFT code, with a search for lower electronic states, 2 runs (64 to 74 atoms): 19 to 30 s each on 16 vCPUs (AMD EPYC).", "searches for saddles and their ends with a learned potential, and not DFT (74 atoms): 6 s on one shared H100.", "rev-vdW-DF2 force constants of an adsorbate by finite differences in our DFT code, 2 runs (74 atoms): 417 to 736 s each on 16 vCPUs (Intel Xeon)."]}